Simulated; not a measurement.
{"series": "interstitial H beside site 193 in a stack of amorphous HfO₂ on amorphous InGa₃Zn₂O₈, and in stacks made from the same glass, by the channel's share of In among In and Ga", "what_changes": "the channel's share of In among In and Ga, and with it the glass's own bonds and built-in field, as it rearranged when its cations were replaced. So a change between members is partly an accident of this small cell, and needn't have the sign of the mean over a film", "about": "These values are gathered from the members' own records, and the series may have further members that aren't given here. A pair of members is compared in the methods that have both. The methods disagree on it if two put it in opposite orders, each by more than any stated margin, and it's otherwise too close to tell if one is within that margin. Signs are counted likewise. A percentage is null where the mean size is within the margin. Agreement between methods doesn't show that they're right.", "quantities": [{"quantity": "the formation energy of charge −1, in eV, with atoms exchanged with their elements and the Fermi level at the valence edge that each member names", "methods_and_checks": ["Plane-wave PAW DFT, with waves that fade out about a cutoff of 510 eV and end at 561, the one k-point (¼, ¼, ¼) and 0.01 eV of Gaussian smearing. The meta-GGA r²SCAN and the screened hybrid HSE06 each relaxed all the atoms, at a fixed lattice. Each cell is a periodic stack of 200 to 350 atoms or so, and a charge's images are corrected for in a model of layered dielectrics. Each charge has the lowest form that a search found near that site with the charge kept at the defect. Where a level lies outside the stack's gap, one of its charges is only metastable, and may lie several eV over a form that gives its carrier to the bands. A layer's band edges are calculated apart, in the same functional on a k-mesh, and lined up by the potential at its inner atoms. They are the bulk material's, and lack a thin layer's confinement, though a monolayer's are those of the lone sheet. A crystal's have r²SCAN's shift from spin–orbit coupling, which nothing else has, and a glass's lie in the tails of its bands. Against 10 measured levels of dangling bonds at Si and SiC under SiO₂, HSE06 was 0.58 eV off on average (28% of the gap). That failed our check, as it did no better between like cases than predicting no change. On Si its +1/0 levels were on average 0.31 eV too low (28%), and its 0/−1 levels 0.13 eV too high (12%). On SiC those of a C adatom over a second-layer C, which may not be the measured centre, were 2.01 eV too high (62%). Against 46 measured levels of main-group defects in bulk crystals, placed in the middle of such stacks' channels, HSE06 gave a value for 43, and was 0.13 eV off on average (7% of the gap). That missed our marks, but beat predicting no change between like cases. Against 24 measured levels of transition metals placed likewise, HSE06 was 0.18 eV off on average (13% of the gap). That passed our check. Against 9 measured levels in insulators, which are less surely assigned, HSE06 gave a value for 7, and was 0.54 eV off on average (8% of the insulator's calculated gap), mostly too low. That missed our marks, but beat predicting no change between like cases. Against 36 measured valence offsets at insulators, HSE06 was 0.73 eV off on average (36% of their size), mostly too low. That missed our marks, but beat predicting no change between like cases. HSE06's isotropic hyperfine couplings were a median of 22% from 9 measured ones. That missed our marks, but beat predicting no change between like cases."], "members": [{"member": "25%: interstitial H, 0.2 Å into the amorphous InGa₃Zn₂O₈ from interface 1, amorphous InGa₃Zn₂O₈ under amorphous HfO₂ (started beside O193), from the valence edge of amorphous InGa₃Zn₂O₈", "note": "In charge 0 the atoms ended in different forms in HSE06 and r²SCAN, so part of their difference is one of structure.", "HSE06": 4.5, "HISS": 5.12, "r²SCAN": 3.52}, {"member": "50%: interstitial H, 0.9 Å into the amorphous HfO₂ from interface 1, amorphous InGaZnO₄ under amorphous HfO₂ (started beside O193), from the valence edge of amorphous InGaZnO₄", "note": "In HSE06's charge −1 the H is no atom or hydride, but still a proton on an anion, and each electron beyond charge +1 lies on the stack's own atoms beside it.", "HSE06": 2.68, "HISS": 3.36, "r²SCAN": 1.86}, {"member": "75%: interstitial H, 0.5 Å into the amorphous HfO₂ from interface 1, amorphous In₃GaZn₂O₈ under amorphous HfO₂ (started beside O193), from the valence edge of amorphous In₃GaZn₂O₈", "HSE06": 2.99, "HISS": 3.52, "r²SCAN": 2.02}], "agreement": {"margin": 0.05, "all methods": {"on_each_member's_sign": {"agree": 3, "disagree": 0}, "on_each_pair's_order": {"agree": 3, "disagree": 0}}, "HISS against HSE06": {"on_each_member's_sign": {"agree": 3, "disagree": 0}, "on_each_pair's_order": {"agree": 3, "disagree": 0}, "mean_difference": 0.61, "mean_absolute_difference_as_percent_of_the_mean_size": 18.0, "mean_absolute_difference_in_changes_between_members_as_percent_of_their_mean_size": 8.2}, "r²SCAN against HSE06": {"on_each_member's_sign": {"agree": 3, "disagree": 0}, "on_each_pair's_order": {"agree": 3, "disagree": 0}, "mean_difference": -0.923, "mean_absolute_difference_as_percent_of_the_mean_size": 27.2, "mean_absolute_difference_in_changes_between_members_as_percent_of_their_mean_size": 8.8}}}, {"quantity": "the formation energy of charge +1, in eV, with atoms exchanged with their elements and the Fermi level at the valence edge that each member names", "methods_and_checks": ["Plane-wave PAW DFT, with waves that fade out about a cutoff of 510 eV and end at 561, the one k-point (¼, ¼, ¼) and 0.01 eV of Gaussian smearing. The meta-GGA r²SCAN and the screened hybrid HSE06 each relaxed all the atoms, at a fixed lattice. Each cell is a periodic stack of 200 to 350 atoms or so, and a charge's images are corrected for in a model of layered dielectrics. Each charge has the lowest form that a search found near that site with the charge kept at the defect. Where a level lies outside the stack's gap, one of its charges is only metastable, and may lie several eV over a form that gives its carrier to the bands. A layer's band edges are calculated apart, in the same functional on a k-mesh, and lined up by the potential at its inner atoms. They are the bulk material's, and lack a thin layer's confinement, though a monolayer's are those of the lone sheet. A crystal's have r²SCAN's shift from spin–orbit coupling, which nothing else has, and a glass's lie in the tails of its bands. Against 10 measured levels of dangling bonds at Si and SiC under SiO₂, HSE06 was 0.58 eV off on average (28% of the gap). That failed our check, as it did no better between like cases than predicting no change. On Si its +1/0 levels were on average 0.31 eV too low (28%), and its 0/−1 levels 0.13 eV too high (12%). On SiC those of a C adatom over a second-layer C, which may not be the measured centre, were 2.01 eV too high (62%). Against 46 measured levels of main-group defects in bulk crystals, placed in the middle of such stacks' channels, HSE06 gave a value for 43, and was 0.13 eV off on average (7% of the gap). That missed our marks, but beat predicting no change between like cases. Against 24 measured levels of transition metals placed likewise, HSE06 was 0.18 eV off on average (13% of the gap). That passed our check. Against 9 measured levels in insulators, which are less surely assigned, HSE06 gave a value for 7, and was 0.54 eV off on average (8% of the insulator's calculated gap), mostly too low. That missed our marks, but beat predicting no change between like cases. Against 36 measured valence offsets at insulators, HSE06 was 0.73 eV off on average (36% of their size), mostly too low. That missed our marks, but beat predicting no change between like cases. HSE06's isotropic hyperfine couplings were a median of 22% from 9 measured ones. That missed our marks, but beat predicting no change between like cases."], "members": [{"note": "In charge 0 the atoms ended in different forms in HSE06 and r²SCAN, so part of their difference is one of structure.", "HSE06": -3.65, "HISS": -4.29, "r²SCAN": -2.7}, {"note": "In HSE06's charge −1 the H is no atom or hydride, but still a proton on an anion, and each electron beyond charge +1 lies on the stack's own atoms beside it.", "HSE06": -4.05, "HISS": -4.72, "r²SCAN": -3.12}, {"HSE06": -2.82, "HISS": -3.38, "r²SCAN": -1.91}]}, {"quantity": "the level +1/−1, in eV over the valence edge that each member names", "methods_and_checks": ["Plane-wave PAW DFT, with waves that fade out about a cutoff of 510 eV and end at 561, the one k-point (¼, ¼, ¼) and 0.01 eV of Gaussian smearing. The meta-GGA r²SCAN and the screened hybrid HSE06 each relaxed all the atoms, at a fixed lattice. Each cell is a periodic stack of 200 to 350 atoms or so, and a charge's images are corrected for in a model of layered dielectrics. Each charge has the lowest form that a search found near that site with the charge kept at the defect. Where a level lies outside the stack's gap, one of its charges is only metastable, and may lie several eV over a form that gives its carrier to the bands. A layer's band edges are calculated apart, in the same functional on a k-mesh, and lined up by the potential at its inner atoms. They are the bulk material's, and lack a thin layer's confinement, though a monolayer's are those of the lone sheet. A crystal's have r²SCAN's shift from spin–orbit coupling, which nothing else has, and a glass's lie in the tails of its bands. Against 10 measured levels of dangling bonds at Si and SiC under SiO₂, HSE06 was 0.58 eV off on average (28% of the gap). That failed our check, as it did no better between like cases than predicting no change. On Si its +1/0 levels were on average 0.31 eV too low (28%), and its 0/−1 levels 0.13 eV too high (12%). On SiC those of a C adatom over a second-layer C, which may not be the measured centre, were 2.01 eV too high (62%). Against 46 measured levels of main-group defects in bulk crystals, placed in the middle of such stacks' channels, HSE06 gave a value for 43, and was 0.13 eV off on average (7% of the gap). That missed our marks, but beat predicting no change between like cases. Against 24 measured levels of transition metals placed likewise, HSE06 was 0.18 eV off on average (13% of the gap). That passed our check. Against 9 measured levels in insulators, which are less surely assigned, HSE06 gave a value for 7, and was 0.54 eV off on average (8% of the insulator's calculated gap), mostly too low. That missed our marks, but beat predicting no change between like cases. Against 36 measured valence offsets at insulators, HSE06 was 0.73 eV off on average (36% of their size), mostly too low. That missed our marks, but beat predicting no change between like cases. HSE06's isotropic hyperfine couplings were a median of 22% from 9 measured ones. That missed our marks, but beat predicting no change between like cases."], "members": [{"member": "25%: interstitial H, in charge +1, 0.7 Å into the amorphous InGa₃Zn₂O₈ from interface 1, amorphous InGa₃Zn₂O₈ under amorphous HfO₂; in charge −1, 0.2 Å into the amorphous InGa₃Zn₂O₈ from interface 1, amorphous InGa₃Zn₂O₈ under amorphous HfO₂ (started beside O193), from the valence edge of amorphous InGa₃Zn₂O₈", "note": "In charge 0 the atoms ended in different forms in HSE06 and r²SCAN, so part of their difference is one of structure.", "HSE06": 4.07, "HISS": 4.71, "TASK": 3.29, "r²SCAN": 3.11}, {"member": "50%: interstitial H, in charge +1, 1.7 Å into the amorphous HfO₂ from interface 1, amorphous InGaZnO₄ under amorphous HfO₂; in charge −1, 0.9 Å into the amorphous HfO₂ from interface 1, amorphous InGaZnO₄ under amorphous HfO₂ (started beside O193), from the valence edge of amorphous InGaZnO₄", "note": "In HSE06's charge −1 the H is no atom or hydride, but still a proton on an anion, and each electron beyond charge +1 lies on the stack's own atoms beside it.", "HSE06": 3.37, "HISS": 4.04, "TASK": 2.78, "r²SCAN": 2.49}, {"member": "75%: interstitial H, in charge +1, 0.2 Å into the amorphous HfO₂ from interface 1, amorphous In₃GaZn₂O₈ under amorphous HfO₂; in charge −1, 0.5 Å into the amorphous HfO₂ from interface 1, amorphous In₃GaZn₂O₈ under amorphous HfO₂ (started beside O193), from the valence edge of amorphous In₃GaZn₂O₈", "HSE06": 2.9, "HISS": 3.45, "TASK": 2.02, "r²SCAN": 1.97}], "agreement": {"margin": 0.05, "HISS against HSE06": {"on_each_member's_sign": {"agree": 3, "disagree": 0}, "on_each_pair's_order": {"agree": 3, "disagree": 0}, "mean_difference": 0.62, "mean_absolute_difference_as_percent_of_the_mean_size": 18.0, "mean_absolute_difference_in_changes_between_members_as_percent_of_their_mean_size": 10.3}, "TASK against HSE06": {"on_each_member's_sign": {"agree": 3, "disagree": 0}, "on_each_pair's_order": {"agree": 3, "disagree": 0}, "mean_difference": -0.75, "mean_absolute_difference_as_percent_of_the_mean_size": 21.8, "mean_absolute_difference_in_changes_between_members_as_percent_of_their_mean_size": 24.8}, "r²SCAN against HSE06": {"on_each_member's_sign": {"agree": 3, "disagree": 0}, "on_each_pair's_order": {"agree": 3, "disagree": 0}, "mean_difference": -0.923, "mean_absolute_difference_as_percent_of_the_mean_size": 26.8, "mean_absolute_difference_in_changes_between_members_as_percent_of_their_mean_size": 6.8}}}]}